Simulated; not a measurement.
{"material": "Na(110) on V₂C(111) (ζ-Fe₂N structure)", "family": "metal films on conducting carbides and nitrides", "design": {"metal": "Na(110)", "substrate": "V2C(111)"}, "interface": "Na(110) on V₂C(111) (ζ-Fe₂N structure)", "metal_structure": "bcc", "model": "A clean film on a clean face, at 0 K. It is strained to a common cell with at least six of its atoms to a layer, and never to a smaller one or a multiple of that, even where the two lattices match, so it usually meets the face at many different sites. The work of adhesion is the work to part them, or twice the metal's surface energy if that is less. The contact angle follows from it by the Young–Dupré equation.", "method": "r²SCAN+rVV10 with PAW at 450 eV, in the DFT code. The learned potential PET-MAD searched for the face's reconstruction and the film's placing, and DFT relaxed the lowest that it found, with the ceramic's lower half held and the film's outer layers rigid. There is no dipole correction. Each material's crystal and surface energy, and an insulator's band edges, were calculated once beforehand, and aren't among this design's timed runs.", "check_against_measurements": {"summary": "The work of adhesion was compared with published wetting, mostly read at second hand (Samsonov 1980, Xiao 1996, Nicholas 1998, Frage 2002, and others). Nearly all is of liquid drops, whose works were divided by 0.78, the median ratio of the liquids' measured tensions to the calculated surface energies. Only six pairs on these crystals were scored, too few for a verdict. Changes between Ag, Cu, Co and Ni on TiN were 0.89 J/m² off, against 1.68 for predicting none. The one change of substrate was 2.7 J/m² off, against a single doubtful angle for Co on ZrN, so the least change is supported only for a change of metal. On TiN and TiC, Ag, Cu, Co and Sn came out 0.5 to 1.2 J/m² too high. Pairs that reacted in the laboratory or were disputed were left out, though some are allowed here, such as Co on TiC. The angle was not scored, and the height is unchecked. Those six are all on the rock salt structure. Two that were found later, Cu on Mo₂C and Ag on Ti₂SnC, were missed by 0.1 and 0.2 J/m². The second was calculated to wet fully, so its value is just twice silver's surface energy. The other structures are unchecked, as are films of Sb, Bi and compounds.", "properties": {"work of adhesion": {"bar": "missed, with an error in a change of 1.30 J/m² where at most 0.45 was allowed, on 4 independent changes where 8 were needed", "least_change_taken_as_resolved": "1.5 J/m²"}}}, "caution": "Some of these results are doubtful; see the notes after them.", "work_of_adhesion_J_per_m2": 0.53, "work_to_part_J_per_m2": 1.3, "work_to_part_before_sides_relax_J_per_m2": 1.52, "work_to_part_by_PET_MAD_J_per_m2": 1.0, "given_back_as_sides_relax_J_per_m2": {"film": 0.18, "ceramic": 0.04}, "contact_angle_degrees": 0, "metal_surface_energy_J_per_m2": 0.26, "ceramic_surface_energy_mean_of_both_faces_J_per_m2": 3.33, "first_layer_above_highest_ceramic_atom_angstrom": 1.6, "first_layer_to_nearest_ceramic_atom": {"Na–V": {"least_angstrom": 2.96, "mean_angstrom": 3.1, "film_atoms": 7, "film_atoms_near_the_least": 7, "near_means_within_angstrom": 0.35}, "Na–C": {"least_angstrom": 2.49, "mean_angstrom": 2.77, "film_atoms": 7, "film_atoms_near_the_least": 6, "near_means_within_angstrom": 0.35}}, "in_the_top_angstrom_of_a_cell_of_the_bare_face": "3 V and 2 C", "area_angstrom2": 89.2, "film_principal_strains": [0.0473, -0.0288], "angle_as_laid_between_film_shortest_in_plane_bond_and_face_shortest_repeat_degrees": 15.5, "k_mesh": [4, 2, 1], "crystals": ["V₂C is indexed in Pbcn, with a = 4.503 Å, b = 5.727 Å, c = 4.994 Å, as DFT relaxed it. It started from the Crystallography Open Database's entry 1533881, which PET-MAD relaxed first."], "structure_relaxed_by_PET_MAD": {"cell_angstrom": [[-3.016, 6.632, 0.0], [-10.433, -6.632, 0.0], [0.0, 0.0, 29.853]], "elements": ["V", "V", "V", "V", "V", "V", "C", "C", "C", "C", "V", "V", "V", "V", "C", "C", "C", "C", "V", "V", "V", "V", "V", "V", "V", "V", "V", "V", "V", "V", "C", "C", "C", "C", "V", "V", "V", "V", "C", "C", "C", "C", "V", "V", "V", "V", "V", "V", "V", "V", "V", "V", "V", "V", "C", "C", "C", "C", "V", "V", "V", "V", "C", "C", "C", "C", "V", "V", "V", "V", "V", "V", "Na", "Na", "Na", "Na", "Na", "Na", "Na", "Na", "Na", "Na", "Na", "Na", "Na", "Na", "Na", "Na", "Na", "Na", "Na", "Na", "Na", "Na", "Na", "Na", "Na", "Na", "Na", "Na"], "positions_angstrom": [[-4.177, 0.775, 5.5], [-10.901, 0.775, 5.5], [-1.457, 0.414, 6.039], [-8.181, 0.414, 6.039], [-6.08, -1.429, 6.28], [-2.371, 5.203, 6.28], [-4.323, 5.074, 6.149], [-8.032, -1.559, 6.149], [-2.794, 1.931, 6.113], [-9.519, 1.931, 6.113], [-3.232, -1.666, 6.545], [-9.956, -1.666, 6.545], [-4.214, 3.2, 6.836], [-7.922, -3.432, 6.836], [-6.199, 3.021, 6.844], [-9.908, -3.612, 6.844], [-4.649, -0.273, 6.992], [-11.374, -0.273, 6.992], [-1.425, 2.971, 7.198], [-8.149, 2.971, 7.198], [-6.093, 1.109, 7.429], [-9.802, -5.524, 7.429], [-3.256, 0.838, 7.928], [-9.98, 0.838, 7.928], [-4.218, 5.711, 8.219], [-7.927, -0.921, 8.219], [-5.074, -1.198, 8.692], [-11.799, -1.198, 8.692], [-6.013, 3.531, 8.929], [-9.722, -3.101, 8.929], [-7.998, 3.458, 9.151], [-11.707, -3.174, 9.151], [-6.491, 0.142, 9.151], [-13.215, 0.142, 9.151], [-3.259, 3.301, 9.323], [-6.968, -3.331, 9.323], [-1.154, 1.533, 9.716], [-7.881, 1.532, 9.704], [-4.622, 4.667, 9.883], [-8.342, -1.959, 9.874], [-3.136, 1.365, 9.884], [-9.861, 1.363, 9.881], [-5.115, 1.274, 10.13], [-8.824, -5.36, 10.128], [-3.009, -0.609, 10.335], [-9.745, -0.608, 10.346], [-3.221, 5.766, 10.836], [-6.952, -0.855, 10.826], [-4.862, -2.674, 11.092], [-11.615, -2.654, 11.104], [-5.045, 3.732, 11.619], [-8.78, -2.901, 11.596], [-2.999, 1.852, 11.847], [-9.725, 1.842, 11.839], [-3.478, -1.538, 12.004], [-10.217, -1.535, 12.021], [-4.97, 1.8, 12.159], [-8.679, -4.826, 12.16], [-6.946, 1.636, 12.286], [-10.652, -4.993, 12.28], [-4.922, -0.186, 12.415], [-11.636, -0.165, 12.461], [-1.663, 2.946, 12.924], [-8.393, 2.926, 12.914], [-3.15, 6.4, 12.956], [-6.872, -0.234, 12.936], [-2.089, -0.384, 12.865], [-8.83, -0.39, 12.904], [-3.026, 4.417, 13.083], [-6.725, -2.222, 12.972], [-7.067, 4.168, 13.564], [-10.722, -2.509, 13.581], [-11.372, 2.32, 14.619], [-14.997, 1.818, 15.241], [-18.13, 1.821, 14.671], [-20.116, -0.815, 15.537], [-15.268, 5.993, 15.533], [-15.494, -1.69, 15.878], [-18.786, -4.546, 15.335], [-9.986, 0.775, 18.368], [-13.593, 0.322, 18.611], [-17.197, -0.45, 18.369], [-20.271, -2.162, 18.601], [-13.067, 3.829, 17.561], [-16.507, 3.194, 18.435], [-19.986, 2.129, 18.429], [-11.653, 2.502, 21.377], [-15.065, 1.554, 21.377], [-18.476, 0.607, 21.377], [-21.888, -0.34, 21.377], [-14.866, 5.344, 21.377], [-15.263, -2.235, 21.377], [-18.674, -3.183, 21.377], [-10.046, 1.081, 24.353], [-13.458, 0.133, 24.353], [-16.87, -0.814, 24.353], [-20.281, -1.762, 24.353], [-13.26, 3.923, 24.353], [-16.671, 2.976, 24.353], [-20.083, 2.028, 24.353]]}, "structure_relaxed_by_DFT": {"cell_angstrom": [[-3.016, 6.632, 0.0], [-10.433, -6.632, 0.0], [0.0, 0.0, 29.853]], "elements": ["V", "V", "V", "V", "V", "V", "C", "C", "C", "C", "V", "V", "V", "V", "C", "C", "C", "C", "V", "V", "V", "V", "V", "V", "V", "V", "V", "V", "V", "V", "C", "C", "C", "C", "V", "V", "V", "V", "C", "C", "C", "C", "V", "V", "V", "V", "V", "V", "V", "V", "V", "V", "V", "V", "C", "C", "C", "C", "V", "V", "V", "V", "C", "C", "C", "C", "V", "V", "V", "V", "V", "V", "Na", "Na", "Na", "Na", "Na", "Na", "Na", "Na", "Na", "Na", "Na", "Na", "Na", "Na", "Na", "Na", "Na", "Na", "Na", "Na", "Na", "Na", "Na", "Na", "Na", "Na", "Na", "Na"], "positions_angstrom": [[-4.177, 0.775, 5.5], [-10.901, 0.775, 5.5], [-1.457, 0.414, 6.039], [-8.181, 0.414, 6.039], [-6.08, -1.429, 6.28], [-2.371, 5.203, 6.28], [-4.323, 5.074, 6.149], [-8.032, -1.559, 6.149], [-2.794, 1.931, 6.113], [-9.519, 1.931, 6.113], [-3.232, -1.666, 6.545], [-9.956, -1.666, 6.545], [-4.214, 3.2, 6.836], [-7.922, -3.432, 6.836], [-6.199, 3.021, 6.844], [-9.908, -3.612, 6.844], [-4.649, -0.273, 6.992], [-11.374, -0.273, 6.992], [-1.425, 2.971, 7.198], [-8.149, 2.971, 7.198], [-6.093, 1.109, 7.429], [-9.802, -5.524, 7.429], [-3.256, 0.838, 7.928], [-9.98, 0.838, 7.928], [-4.218, 5.711, 8.219], [-7.927, -0.921, 8.219], [-5.074, -1.198, 8.692], [-11.799, -1.198, 8.692], [-6.013, 3.531, 8.929], [-9.722, -3.101, 8.929], [-7.998, 3.458, 9.151], [-11.707, -3.174, 9.151], [-6.491, 0.142, 9.151], [-13.215, 0.142, 9.151], [-3.259, 3.301, 9.323], [-6.968, -3.331, 9.323], [-1.149, 1.536, 9.69], [-7.877, 1.534, 9.676], [-4.62, 4.67, 9.87], [-8.336, -1.957, 9.861], [-3.121, 1.37, 9.876], [-9.847, 1.369, 9.87], [-5.11, 1.29, 10.081], [-8.82, -5.342, 10.079], [-3.024, -0.612, 10.327], [-9.755, -0.613, 10.323], [-3.199, 5.756, 10.806], [-6.917, -0.873, 10.795], [-4.82, -2.683, 11.086], [-11.58, -2.66, 11.093], [-5.03, 3.708, 11.593], [-8.765, -2.923, 11.566], [-2.978, 1.836, 11.824], [-9.702, 1.816, 11.814], [-3.455, -1.561, 12.026], [-10.196, -1.558, 12.018], [-4.935, 1.781, 12.151], [-8.643, -4.837, 12.15], [-6.917, 1.604, 12.235], [-10.625, -5.003, 12.24], [-4.874, -0.178, 12.432], [-11.599, -0.16, 12.433], [-1.647, 2.906, 12.904], [-8.37, 2.861, 12.905], [-3.101, 6.397, 12.927], [-6.817, -0.258, 12.921], [-2.032, -0.45, 12.784], [-8.765, -0.484, 12.815], [-2.97, 4.417, 13.014], [-6.655, -2.24, 12.885], [-7.029, 4.054, 13.552], [-10.738, -2.54, 13.574], [-11.328, 2.406, 14.568], [-15.015, 1.732, 15.155], [-18.09, 2.036, 14.614], [-19.596, -0.857, 15.455], [-15.375, 6.077, 15.435], [-15.543, -1.633, 15.869], [-18.796, -4.96, 15.134], [-10.023, 0.916, 18.296], [-13.57, 0.57, 18.483], [-17.126, -0.276, 18.379], [-20.309, -2.001, 18.534], [-12.967, 4.093, 17.058], [-16.349, 3.38, 18.261], [-19.98, 2.303, 18.179], [-11.688, 2.546, 21.332], [-15.1, 1.598, 21.332], [-18.512, 0.651, 21.332], [-21.924, -0.297, 21.332], [-14.902, 5.388, 21.332], [-15.298, -2.192, 21.332], [-18.71, -3.139, 21.332], [-10.082, 1.124, 24.308], [-13.493, 0.177, 24.308], [-16.905, -0.771, 24.308], [-20.317, -1.718, 24.308], [-13.295, 3.967, 24.308], [-16.707, 3.019, 24.308], [-20.119, 2.072, 24.308]]}, "work_of_adhesion_is_capped": "The calculated work to part is larger than the metal's own work of cohesion, so the work of adhesion is the latter. The work to part is the interface's, and a margin of under about 0.1 J/m² doesn't settle which would break first.", "notes_on_the_results": {"warnings": ["The first layer's atoms have moved sideways against one another by 1.3 Å in rms, so that layer has turned or rearranged under the rest of the film, and the results are for that structure. In PET-MAD this placing takes 1.00 J/m² to part, against a median of 0.99 for all 16."]}, "run_times": ["search of a film's placings with PET-MAD (100 atoms): 99 s on 16 vCPUs (AMD EPYC).", "r²SCAN+rVV10 relaxation of a slab, 5 runs (28 to 100 atoms): 29 to 491 s each on 16 vCPUs (AMD EPYC, Intel Xeon)."]}